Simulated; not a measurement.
{"formula": "SrPt2GaGe", "space_group": "P4/nmm", "property": "electric field gradients and quadrupole couplings", "method": {"name": "r²SCAN", "program": "dft", "known_error": "These runs use's own PAW data, which differ from the ground state's."}, "notes": ["The gradients are for atoms at rest. Vzz is the tensor's principal value of largest size. A coupling is the size of eQVzz/h, for the isotope's tabulated quadrupole moment Q (Stone, IAEA, INDC(NDS)-0833, 2021). A site's number counts its element's sites in the structure's order.", "Spin–orbit coupling is left out, which can move the gradients at and beside Pt. In our tests it moved some heavy elements' by next to nothing, and Bi's in Bi₂Se₃ by over half."], "caution": "Some of these results are doubtful; see the notes after them.", "values": {"sites": {"Sr": {"Vzz_1e21_V_per_m2": 0.72, "asymmetry": 0.0, "isotope": "87Sr", "quadrupole_coupling_size_MHz": 5.29, "highest_NQR_line_MHz": 0.882}, "Pt1": {"Vzz_1e21_V_per_m2": 21.6, "asymmetry": 0.0, "Vzz_axis": "along c"}, "Pt2": {"Vzz_1e21_V_per_m2": -6.44, "asymmetry": 0.0, "Vzz_axis": "along c (towards a neighbouring Ga)"}, "Ga": {"Vzz_1e21_V_per_m2": -3.79, "asymmetry": 0.0, "isotope": "69Ga", "quadrupole_coupling_size_MHz": 15.7, "highest_NQR_line_MHz": 7.84}, "Ge": {"Vzz_1e21_V_per_m2": -6.81, "asymmetry": 0.0, "isotope": "73Ge", "quadrupole_coupling_size_MHz": 32.3, "highest_NQR_line_MHz": 5.38}}}, "structure": {"origin_choice": 2, "cell": {"a": 4.453, "c": 9.971}, "sites": [["Sr", "2c", 0.25, 0.25, 0.2497], ["Pt", "2a", 0.75, 0.25, 0], ["Pt", "2c", 0.25, 0.25, 0.6212], ["Ga", "2c", 0.25, 0.25, 0.8763], ["Ge", "2b", 0.75, 0.25, 0.5]], "relaxed_in": "r²SCAN", "starting_structure": "a calculated one from the Open Quantum Materials Database"}, "ground_state": {"method": "r²SCAN", "program": "dft", "energy_above_hull_meV_per_atom": 15, "magnetic_order": "none"}, "notes_on_the_results": {"notes": ["By Löwdin's projections in the DFT code, Pt1's d orbitals hold 9.07 electrons, and dxy + dx²−y² − (dxz + dyz)/2 − dz² is −0.10, with z along the axis of Vzz; Pt2's d orbitals hold 8.96 electrons, and dxy + dx²−y² − (dxz + dyz)/2 − dz² is −0.10, with z along the axis of Vzz. These counts move charge from anions to cations, so they compare only between sites with like neighbours, and to about 0.03 electron. A positive imbalance makes Vzz more positive, but uneven p orbitals, which aren't counted, often outweigh it.", "The gradient at Pt1 and Pt2 is what is left of large parts that cancel.", "At Sr, Ga and Ge, a coarser mesh of k-points may change the gradient by up to a quarter, or by 0.04 × 10²¹ V/m² where it is small.", "We haven't compared a gradient at Pt1 and Pt2 with measurement, so the known error doesn't cover it.", "The remaining notes are on the crystal's structure and ground state.", "Another structure of this formula, one from OQMD in space group P4/nmm too but with its atoms arranged differently, lies 15 meV per atom below the crystal."]}, "run_times": {"this_property": ["r²SCAN single point with electric field gradients (10 atoms, 1,944 k-points): 1.7 min on 4 vCPUs (Intel Xeon).", "r²SCAN single point with electric field gradients on a coarser k-mesh as a check (10 atoms, 968 k-points): 72 s on 4 vCPUs (Intel Xeon).", "r²SCAN single point (10 atoms, 432 k-points): 27 s on 4 vCPUs (AMD EPYC).", "Together these used 13 vCPU-minutes."]}}